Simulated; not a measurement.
{"formula": "MgCd4O5", "space_group": "I4/m", "property": "large polarons", "method": {"name": "r²SCAN, by Fröhlich's model and Feynman's solution of it, from the band masses, the Born charges and the vibrations at Γ", "program": "dft", "known_error": "In our tests on six simple semiconductors and halides, the electrons' coupling lay within 20% of the value that follows from measurements in five (listed by Devreese, arXiv:cond-mat/0004497) and was half of it in CuCl (whose measured phonon we took from memory), and holes, edges of d or f bands and compounds of Pb, Bi or Po weren't tested."}, "notes": ["Masses are in electron masses, at the polar phonons' energy from each band edge, and α is the Fröhlich coupling. The model leaves out short-range forces, which can trap a carrier whatever its α.", "Here k is in the reciprocal vectors of the cell that is given.", "The remaining notes are on the crystal's structure and ground state.", "The gap of an oxide of Zn, Cd, In or tetravalent Sn in r²SCAN is often half the real one."], "caution": "Some of these results are doubtful; see the notes after them.", "values": {"electron_frohlich_coupling": 1.07, "electron_polaron_binding_meV": 56, "electron_polaron_mass_m_e": 0.23, "hole_frohlich_coupling": 3.03, "hole_polaron_binding_meV": 165, "hole_polaron_mass_m_e": null, "mean_longitudinal_polar_phonon_meV": 51}, "structure": {"cell": {"a": 7.316, "c": 4.623}, "sites": [["Mg", "2a", 0, 0, 0], ["Cd", "8h", 0.2016, 0.4023, 0], ["O", "2b", 0, 0, 0.5], ["O", "8h", 0.0878, 0.7193, 0]], "relaxed_in": "r²SCAN", "starting_structure": "a calculated one from the Alexandria database"}, "ground_state": {"method": "r²SCAN", "program": "dft", "energy_above_hull_meV_per_atom": 45, "magnetic_order": "none"}, "notes_on_the_results": {"notes": ["ε∞ is 5.17 and ε₀ is 24.5, and 1/ε∞ − 1/ε₀, as a mean over directions, is 0.150. The longitudinal polar modes that screen most lie between 21 and 64 meV. One mean stands for them only roughly.", "Electrons, at Γ: the conductivity mass is 0.19, and α uses ⟨√m⟩² = 0.18. Summed over the polar modes, α is 1.07, and with a mean phonon of 51 meV the length √(ħ/2mω) is 20.2 Å. The polaron is bound by 55.5 meV, and its mass is 0.23.", "Holes, at a point near k = (0.52, 0.44, 0.44): the conductivity mass is 1.4, and α uses ⟨√m⟩² = 1.5. Summed over the polar modes, α is 3.03, and with a mean phonon of 52 meV the length √(ħ/2mω) is 6.9 Å. The polaron is bound by 165 meV, and its mass is 3.7. With the band's anisotropy, the coupling adds to the polaron's mass, to first order, as α = 4.19 would in a round band. By direction and band, the masses run from about 0.65 to 23 or more, so one mass stands for them only roughly. Many carriers would lie further from the edge than the band was followed, so the conductivity mass and the polaron's mass are rough. The band is no ellipsoid, and by a rough estimate its warping could change the polaron's mass by over a fifth. So the polaron's mass counts as no value.", "Each band within 0.12 eV of an edge is calculated out to 0.4 Å⁻¹ from it, and interpolated smoothly between the calculated directions. The conductivity mass is from the carriers' mean squared speed in those bands, by Boltzmann's weights. Their kT is set to two fifths of the phonons' energy, so that a parabolic band's current would be carried at that energy.", "For the coupling and the range of masses, a band is taken as a parabola in each direction, which understates α and the polaron's mass where it flattens further out. Where it doesn't reach the phonons' energy, the parabola is fitted where it comes nearest to that, and is rough. In the coupling, a split-off band counts by its Boltzmann factor at 300 K, or is left out if it's over 0.04 eV away and flat in some direction. A polaron's mass is the conductivity mass times the factor that Feynman's whole solution gives for the ellipsoid that best fits its band.", "With so narrow a calculated gap, ε∞ and a light band's mass can be far off, and the polarons' values with them."]}, "run_times": {"this_property": ["r²SCAN DFPT Γ-point phonons, permittivity and Born charges with their ground state (10 atoms, 160 k-points, further k-points of its own for the field's response): 54 s on 16 vCPUs (AMD EPYC).", "r²SCAN single point with band energies, 2 runs (10 atoms, 180 k-points): 7 s (bands at 1 k-point) and 12 s (bands at 49 k-points) on 4 vCPUs (AMD EPYC).", "r²SCAN single point with band energies (10 atoms, 180 k-points, bands at 393 k-points): 13 s on 16 vCPUs (AMD EPYC).", "r²SCAN single point with band energies (10 atoms, 180 k-points, bands at 393 k-points): 72 s on 4 vCPUs (Intel Xeon).", "Together these used 24 vCPU-minutes."]}}